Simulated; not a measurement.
{"formula": "Ca2MgGa7", "space_group": "P-4m2", "property": "relaxed structure and formation energy", "method": {"name": "r²SCAN", "program": "dft", "known_error": "On alloys and other crystals with few anions or none in our tests, it missed measured formation enthalpies by 0.05 eV per atom and volumes by 1.5% on average. Its competing phases and elements may have used one too. Put on one zero, their energies agreed within 0.13 meV per atom in nine of ten, but about one magnetic run in fifty ended in another state."}, "notes": ["A learned potential took the relaxation's first steps, and DFT finished it. No distortion of lower symmetry was looked for, except any that an order of spins or orbitals brings, so the crystal may be unstable against one.", "The hull is built from a list of measured and predicted phases of these elements, in the same method. Most of those were relaxed by a learned potential and then loosely by DFT, which in a few left the potential's cell as it was.", "The states at the Fermi level are averaged over about 0.1 eV.", "A label such as Ga1 counts that element's sites, in the structure's order.", "The formation energy is relative to fcc Ca, hcp Mg and α-Ga.", "Our list of phases has no other structure of this formula, so none was compared."], "structure": {"cell": {"a": 4.285, "c": 10.997}, "sites": [["Ca", "2g", 0, 0.5, 0.26], ["Mg", "1a", 0, 0, 0], ["Ga", "1b", 0.5, 0.5, 0], ["Ga", "1c", 0.5, 0.5, 0.5], ["Ga", "1d", 0, 0, 0.5], ["Ga", "2g", 0, 0.5, 0.6338], ["Ga", "2g", 0, 0.5, 0.8567]], "relaxed_in": "r²SCAN", "before_relaxation": {"source": "a calculated one from the Alexandria database", "space_group": "P-4m2", "cell": {"a": 4.321, "c": 11.237}, "sites": [["Ca", "2g", 0, 0.5, 0.2574], ["Mg", "1a", 0, 0, 0], ["Ga", "1b", 0.5, 0.5, 0], ["Ga", "1c", 0.5, 0.5, 0.5], ["Ga", "1d", 0, 0, 0.5], ["Ga", "2g", 0, 0.5, 0.6346], ["Ga", "2g", 0, 0.5, 0.8564]]}}, "values": {"formation_energy_eV_per_atom": -0.429, "energy_above_hull_meV_per_atom": 4, "cohesive_energy_eV_per_atom": 3.0, "band_gap_eV": 0.0, "states_at_fermi_level_per_eV_per_atom": 0.21, "unenhanced_sommerfeld_coefficient_mJ_per_K2_per_mol_of_atoms": 0.49, "density_g_per_cm3": 4.87, "volume_Å3_per_atom": 20.19, "magnetic_order": "none", "dimensions_of_bonding": 3, "is_polar": false, "nearest_neighbours_Å": {"Ga–Ga": 2.45, "Mg–Ga": 2.66, "Ca–Ga": 3.25}, "neighbours": {"Ca": "14 Ga at 3.25 to 3.57 Å and 2 Mg at 3.57 Å", "Mg": "8 Ga (4 at 2.66 and 4 at 3.03 Å) and 4 Ca at 3.57 Å [distorted cuboctahedron]", "Ga1": "4 Ga at 2.66 Å, 4 Mg at 3.03 Å and 4 Ca at 3.57 Å [distorted cuboctahedron]", "Ga2 and Ga3": "8 Ga (4 at 2.60 and 4 at 3.03 Å) and 4 Ca at 3.40 Å [distorted cuboctahedron]", "Ga4": "5 Ga (1 at 2.45 and 4 at 2.60 Å) and 4 Ca at 3.25 Å", "Ga5": "3 Ga (1 at 2.45 and 2 at 2.66 Å), 2 Mg at 2.66 Å and 4 Ca at 3.29 Å"}, "lowest_mixture_of_other_formulas": [{"formula": "CaMgGa4", "space_group": "P-6m2", "share_of_atoms": 0.6, "formation_energy_eV_per_atom": -0.396, "structure_is_from": "OQMD"}, {"formula": "CaGa4", "space_group": "I4/mmm", "share_of_atoms": 0.25, "formation_energy_eV_per_atom": -0.422, "structure_is_from": "the Materials Project"}, {"formula": "CaGa2", "space_group": "P6_3/mmc", "share_of_atoms": 0.15, "formation_energy_eV_per_atom": -0.601, "structure_is_from": "the Materials Project"}], "energy_above_that_mixture_meV_per_atom": 4}, "notes_on_the_results": {"notes": ["The relaxed crystal is itself among the listed phases, one from Alexandria.", "No moments survive from a start with parallel spins."]}, "run_times": {"relaxation_and_ground_state": ["The learned potential PET-MAD, first guess at the structure, which DFT may not use (10 atoms): 13 s on 4 vCPUs (AMD EPYC).", "r²SCAN single point, 4 runs (10 atoms): from 9 s (192 k-points, light settings) to 21 s (432 k-points) on 4 vCPUs (AMD EPYC), summing to 68 s.", "r²SCAN relaxation (10 atoms, 196 k-points, 5 steps): 11 s on 16 vCPUs (AMD EPYC).", "r²SCAN single point with band energies (10 atoms, 256 k-points, bands at 121 k-points): 18 s on 16 vCPUs (AMD EPYC).", "Together these used 13 vCPU-minutes."]}}